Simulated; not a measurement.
{"formula": "Sr2MgTeO6", "space_group": "C2/m", "property": "point defect", "of": {"defect": "Li on Sr's site"}, "method": {"name": "HSE06 supercell at one k-point, with the atoms held where r²SCAN left them after a search in PBEsol, and corrected for its size", "program": "VASP 6.6.1, with our DFT code for the band gap and the permittivities, and pydefect 0.10.1 for the correction", "known_error": "Only two deep acceptors' levels were checked, which were 0.06 and 0.13 eV deeper than measured; it binds localised holes less deeply than our study in r²SCAN, by up to 2 eV in the widest gaps."}, "notes": ["Charges from +3 to −1 were calculated, in a supercell of 60 atoms whose images lie 9.7 Å apart. There, at one mean-value k-point, away from Γ, VASP relaxed 16 defect structures with PBEsol, and then, with r²SCAN, the best at each charge that the defect held. A relaxation stops, often at its first step in the second functional, once it is predicted to gain under 4 meV more in the first or 8 meV in the second, and that gain is counted. One that runs out of steps may have up to 50 meV left. The size correction (after Kumagai and Oba) uses a static permittivity of 12.9 to 15.8 by axis.", "VASP then ran HSE06 on four of the defect's structures and on the perfect cell, with the atoms held. Those are the states that were stable in r²SCAN or might become so, and the hybrid hasn't tested any other charge. The valence-band top is the perfect cell's highest level, moved by r²SCAN's step from its k-point to the true top, and the gap of 4.6 eV is HSE06's by our DFT code. These values leave out spin–orbit coupling, which hardly changes the ground state's gap.", "This Li has no valence electron left to give once the defect's charge is −1, so at +1 the further holes are on the host's atoms. Only the nearest neighbours are listed, so longer bonds may be left out.", "The remaining notes are on the crystal's structure and ground state.", "The gap in r²SCAN is typically 20 to 30% too narrow, by our tests."], "caution": "Some of these results are doubtful; see the notes after them.", "values": {"host_band_gap_eV": 4.58, "stable_charges": null, "transition_levels": [{"charges": "+2/+1", "above_valence_band_eV": null, "below_conduction_band_eV": null}, {"charges": "+1/0", "above_valence_band_eV": null, "below_conduction_band_eV": null}, {"charges": "0/-1", "above_valence_band_eV": null, "below_conduction_band_eV": null}]}, "structure": {"cell": {"a": 9.694, "b": 5.596, "c": 5.63, "beta": 125.43}, "sites": [["Sr", "4i", 0.2499, 0, 0.7481], ["Mg", "2a", 0, 0, 0], ["Te", "2d", 0, 0.5, 0.5], ["O", "4i", 0.2594, 0, 0.2133], ["O", "8j", 0.024, 0.2584, 0.2842]], "relaxed_in": "r²SCAN", "starting_structure": "a calculated one from the Materials Project"}, "ground_state": {"method": "r²SCAN", "program": "our DFT code", "energy_above_hull_meV_per_atom": 0, "magnetic_order": "none"}, "notes_on_the_results": {"notes": ["The study in r²SCAN has these doubts. The closed shell at a charge of +1 came out unstable beside a stable open one, from whose structure it wasn't started. So a lower form or spin of it may have been missed, and its energy and levels aren't settled. By this method a hole also traps itself in the perfect crystal, by 0.46 eV, so no more than the rest of its depth binds it to the defect. The hybrid ran only on its structures, so a level beside a charge of +1 isn't settled here either.", "As the Fermi level rises through the gap, the defect's charge seems to go from +2 to +1, then 0, then −1. (+2/+1) isn't settled, and came out 0.33 eV above the valence-band top and 4.26 eV below the conduction-band bottom. (+1/0) isn't settled: at a charge of 0, the study in r²SCAN, with self-interaction taken out, traps its hole, and the hybrid binds it less than that study does, and by under 0.6 eV if at all, on a structure from that study. The charge of +1 may not be stable at all, since the state at a charge of 0 may lie lower. (0/−1) isn't settled: at a charge of 0, the study in r²SCAN, with self-interaction taken out, traps its hole, and the hybrid binds it less than that study does, and by under 0.6 eV if at all, on a structure from that study. Whatever that state's energy, the charges +1 and −1 cross 0.45 eV above the valence-band top and 4.14 eV below the conduction-band bottom, so the acceptor level is at least that deep.", "Counting from the valence-band top, the study from r²SCAN's energies, in the same gap, has (+2/0) unsettled at 0.12 eV; (0/−1) at 1.07 eV. That study's energy at a charge of 0 isn't plain r²SCAN's, whose self-interaction tends to spread a carrier. The trapped hole's energy is taken from its orbital, as calculated in the same structure without that carrier. Not all of that study's levels are settled.", "At a charge of −1, it has 5 O at 2.17 to 2.39 Å, where Sr had 12 O at 2.57 to 3.07 Å (of which 7 O are now 3.14 to 3.59 Å away), and lies 0.8 Å off the site. At a charge of +1, it has 6 O at 2.11 to 2.80 Å, where Sr had 12 O at 2.57 to 3.07 Å (of which 6 O are now 2.90 to 3.53 Å away), and lies 0.6 Å off the site, and one O atom has moved 1.4 Å off its site, and two O have formed a bond of 1.50 Å. At a charge of +2, with one unpaired electron and 58% of the atoms' spin on one O, it has 7 O at 2.08 to 2.99 Å, where Sr had 12 O at 2.57 to 3.07 Å (of which 5 O are now 3.09 to 3.60 Å away), and lies 0.8 Å off the site, and one O atom has moved 1.6 Å towards the defect's site, and two O have formed a bond of 1.40 Å.", "At a charge of +2, HSE06 leaves a force of 1.4 eV/Å, net of any in the perfect cell, on an atom, so that state might gain up to some tenths of an eV by relaxing. With self-interaction taken out, the study in r²SCAN traps a hole 1.07 eV from the valence-band top, at a charge of 0. Methods can differ by half an eV or more on such a carrier, even on one structure.", "These further numbers aren't settled. A state at a charge of 0 isn't counted, since a carrier is bound less than in r²SCAN with its self-interaction taken out. If it is counted, then by HSE06's own states, at +2, +1, 0 and −1, (+1/0) lies 0.35 eV above the valence-band top, and (0/−1) lies 0.54 eV above the valence-band top.", "HSE06 often makes so wide a gap too narrow, by a few tenths of an eV or, in the widest, by over 2 eV, so levels may lie further from one edge or both than is given, and one just inside the true gap may be missed."]}, "run_times": {"this_property": ["Our DFT code, r²SCAN single point (10 atoms, 4×4×4 k-mesh): 4 s on 4 vCPUs (Intel Xeon 6975P-C).", "Our DFT code, HSE06 single point with band energies (10 atoms, 48 k-points, bands at 2 k-points): 35 s on 16 vCPUs (AMD EPYC).", "Our DFT code, r²SCAN single point with band energies (10 atoms, 162 k-points, bands at 4 k-points): 7 s on 4 vCPUs (AMD EPYC).", "Our DFT code, r²SCAN DFPT Γ-point phonons, permittivity and Born charges with their ground state (10 atoms, 4×4×4 k-mesh, further k-points of its own for the field's response): 88 s on 4 vCPUs (Intel Xeon Platinum 8488C).", "pydefect, finite-size charge corrections, 34 runs: 2 to 4 s each on 4 vCPUs, summing to 88 s.", "Its runs, timed or not, include those on the perfect crystal, and the semilocal search for the defect's structures."]}}